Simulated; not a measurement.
{"formula": "Fe3Ir8", "space_group": "C2/m", "property": "magnetic ground state among collinear orders", "method": {"name": "r²SCAN", "program": "dft", "known_error": "On metals of V to Ni other than oxides and halides in our tests, it told rightly whether a magnet has a net moment or is an antiferromagnet in 82 of 96, made strong magnets' net moments 14% too large on average, and gave moments to 13 of 22 that have no magnetic order. Its competing phases and elements may have used one too. Put on one zero, their energies agreed within 0.13 meV per atom in nine of ten, but about one magnetic run in fifty ended in another state."}, "notes": ["The moments are spins alone, and a site's is that within a sphere whose radius is about 0.4 of its atom's shortest bond.", "A label such as Fe1 counts that element's sites, in the structure's order.", "The values with spin–orbit coupling rest on a further run, with no atom moved and the spins started along c. All the others leave it out.", "Moments that are too large can reverse the polarisation's sign, as they do in iron.", "r²SCAN puts the magnetic metals Cr, Fe and Co too low in energy beside many of their compounds, so one that has been made can seem unstable, most of all where that element is among its competing phases.", "In our tests r²SCAN made most magnetic metals' net moments too large, a few by over half. A weak moment can be several times too large, and even a large one may not be real."], "caution": "Some of these results are doubtful; see the notes after them.", "structure": {"cell": {"a": 8.487, "b": 3.79, "c": 9.718, "beta": 105.17}, "sites": [["Fe", "2a", 0, 0, 0], ["Fe", "4i", 0.0889, 0, 0.637], ["Ir", "4i", 0.1824, 0, 0.2736], ["Ir", "4i", 0.2735, 0, 0.909], ["Ir", "4i", 0.3629, 0, 0.5448], ["Ir", "4i", 0.4544, 0, 0.1819]], "relaxed_in": "r²SCAN", "starting_structure": "a calculated one from the Alexandria database"}, "values": {"magnetic_order": "ferrimagnetic", "kind_of_order_is_decided_in_this_method": true, "net_moment_μB_per_formula_unit": 3.18, "magnetisation_T": 0.25, "site_moments_μB": {"Fe1": -3.17, "Fe2": 3.14, "Ir3": 0.03}, "spin_polarisation_at_fermi_level_percent": -10, "with_spin_orbit": {"sizes_of_spin_moments_μB": {"Fe": 3.13}, "net_spin_moment_μB_per_formula_unit": 3.2}, "without_it_on_the_same_k_points": {"sizes_of_spin_moments_μB": {"Fe": 3.15}, "net_spin_moment_μB_per_formula_unit": 3.27}, "list_of_orders": [{"order": "the ground state's order (spins opposed in none of the Fe2–Fe2 pairs at 2.68 Å, none of the Fe1–Fe1 pairs at 3.79 Å, all of the Fe1–Fe2 pairs at 3.82 Å and none of the Fe1–Fe1 pairs at 4.65 Å)", "energy_meV_per_magnetic_atom": -29}, {"order": "spins opposed in none of the Fe2–Fe2 pairs at 2.68 Å, none of the Fe1–Fe1 pairs at 3.79 Å, all of the Fe1–Fe2 pairs at 3.82 Å and all of the Fe1–Fe1 pairs at 4.65 Å", "energy_meV_per_magnetic_atom": -8.6}, {"order": "parallel spins", "energy_meV_per_magnetic_atom": 0}, {"order": "spins opposed in all of the Fe2–Fe2 pairs at 2.68 Å, none of the Fe1–Fe1 pairs at 3.79 Å, all of the Fe1–Fe2 pairs at 3.82 Å and all of the Fe1–Fe1 pairs at 4.65 Å", "energy_meV_per_magnetic_atom": 27}]}, "ground_state": {"method": "r²SCAN", "program": "dft", "energy_above_hull_meV_per_atom": 27}, "notes_on_the_results": {"notes": ["By their coarse meshes of k-points, the list's energies can be several meV off.", "The polarisation is averaged over about 0.1 eV, and is negative since it favours the minority spin.", "Spins are parallel out to 2.69 Å, and opposed in all of the Fe1–Fe2 pairs at 3.80 Å and in none of the Fe1–Fe1 pairs at 4.65 Å.", "This is the lowest state found from 14 collinear starts. The list's distances and energies, per Fe, are from rougher runs with fewer k-points, on the structure relaxed from parallel spins. With the two compared states relaxed and with the full k-points, this state lies 32 meV per Fe below parallel spins. The list leaves out further states, from +6.6 up."]}}